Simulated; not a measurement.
{"series": "cyclo[CH(CH3)CH2CH2CH2CH2]*, on the clean faces of conductors", "what_changes": "the face", "about": "These values are gathered from the members' own records, and the series may have further members that aren't given here. A pair of members is compared in the methods that have both. The methods disagree on it if two put it in opposite orders, each by more than any stated margin, and it's otherwise too close to tell if one is within that margin. Signs are counted likewise. A percentage is null where the mean size is within the margin. Agreement between methods doesn't show that they're right.", "quantities": [{"quantity": "the energy of cyclo[CH(CH3)CH2CH2CH2CH2](g) → cyclo[CH(CH3)CH2CH2CH2CH2]*, in eV", "methods_and_checks": ["Plane-wave PAW DFT. rev-vdW-DF2 made the structures and vibrations, from starts that learned potentials proposed, and r²SCAN+rVV10, optB88-vdW and RPBE are single points on those structures. optB88-vdW is close kin to rev-vdW-DF2, so their agreement shows little, and RPBE has no dispersion, so it binds large fragments too weakly. A star marks what is adsorbed. Each fragment is alone in its cell on a clean face, where a film that grows is crowded and rough. Energies are electronic, with no zero-point energy unless they say so. Against 9 binding energies of H, O and small molecules on Ru, Rh and Ir, derived from measurements, the mean absolute error was 0.33 eV (29% of the mean size) in rev-vdW-DF2, 0.49 (43%) in r²SCAN+rVV10, 0.33 (29%) in optB88-vdW and 0.29 (25%) in RPBE. In rev-vdW-DF2, all of them were too strong. RPBE's error is mostly that of NH₃ and two alkanes, which it binds too weakly or not at all. In rev-vdW-DF2, 7 differences between them of over 0.2 eV (0.61 on average) were 25% off, and 100% had the right sign. So rev-vdW-DF2 missed our pass mark (0.2 eV and 25%, with differences under 50% off and 85% right in sign). Trends between faces are barely tested. No measured case had a halogen, a precursor or a large ligand, or was on Mo or a compound."], "members": [{"member": "Al₃Sc(111)", "rev-vdW-DF2": -0.55, "r²SCAN+rVV10": -0.53, "optB88-vdW": -0.64, "RPBE": 0.2}, {"member": "D0₂₃-ZrAl₃(110)", "rev-vdW-DF2": -0.49, "r²SCAN+rVV10": -0.46, "optB88-vdW": -0.58, "RPBE": 0.18}, {"member": "HfN(100)", "rev-vdW-DF2": -0.57, "r²SCAN+rVV10": -0.7, "optB88-vdW": -0.71, "RPBE": 0.3}, {"member": "HfSi(210)", "rev-vdW-DF2": -0.67, "r²SCAN+rVV10": -0.69, "optB88-vdW": -0.76, "RPBE": 0.29}, {"member": "Ir(100)", "rev-vdW-DF2": -0.83, "r²SCAN+rVV10": -1.03, "optB88-vdW": -0.92, "RPBE": 0.29}, {"member": "Ir(111)", "rev-vdW-DF2": -0.79, "r²SCAN+rVV10": -1.0, "optB88-vdW": -0.87, "RPBE": 0.41}, {"member": "Ir(211)", "rev-vdW-DF2": -0.87, "r²SCAN+rVV10": -1.09, "optB88-vdW": -0.95, "RPBE": 0.19}, {"member": "Pt(111)", "rev-vdW-DF2": -0.78, "r²SCAN+rVV10": -0.98, "optB88-vdW": -0.89, "RPBE": 0.35}, {"member": "PtSi(011)", "rev-vdW-DF2": -0.52, "r²SCAN+rVV10": -0.57, "optB88-vdW": -0.65, "RPBE": 0.3}, {"member": "Rh(100)", "rev-vdW-DF2": -0.78, "r²SCAN+rVV10": -0.98, "optB88-vdW": -0.88, "RPBE": 0.32}, {"member": "Rh(111)", "rev-vdW-DF2": -0.78, "r²SCAN+rVV10": -0.98, "optB88-vdW": -0.88, "RPBE": 0.36}, {"member": "Rh(211)", "rev-vdW-DF2": -0.84, "r²SCAN+rVV10": -1.08, "optB88-vdW": -0.95, "RPBE": 0.34}, {"member": "Ru(0001)", "rev-vdW-DF2": -0.77, "r²SCAN+rVV10": -0.96, "optB88-vdW": -0.85, "RPBE": 0.39}, {"member": "ScSi(010)", "rev-vdW-DF2": -0.66, "r²SCAN+rVV10": -0.72, "optB88-vdW": -0.75, "RPBE": 0.15}, {"member": "ZrSi₂(021)", "rev-vdW-DF2": -0.5, "r²SCAN+rVV10": -0.49, "optB88-vdW": -0.61, "RPBE": 0.28}], "agreement": {"margin": 0.05, "all methods but RPBE": {"on_each_member's_sign": {"agree": 15, "disagree": 0}, "on_each_pair's_order": {"agree": 77, "disagree": 0, "too_close_to_tell": 28}}, "all methods": {"on_each_member's_sign": {"agree": 0, "disagree": 15}, "on_each_pair's_order": {"agree": 12, "disagree": 41, "too_close_to_tell": 52}}, "r²SCAN+rVV10 against rev-vdW-DF2": {"on_each_member's_sign": {"agree": 15, "disagree": 0}, "on_each_pair's_order": {"agree": 77, "disagree": 0, "too_close_to_tell": 28}, "mean_difference": -0.124, "mean_absolute_difference_as_percent_of_the_mean_size": 19.0, "mean_absolute_difference_in_changes_between_members_as_percent_of_their_mean_size": 72.6}, "optB88-vdW against rev-vdW-DF2": {"on_each_member's_sign": {"agree": 15, "disagree": 0}, "on_each_pair's_order": {"agree": 77, "disagree": 0, "too_close_to_tell": 28}, "mean_difference": -0.0993, "mean_absolute_difference_as_percent_of_the_mean_size": 14.3, "mean_absolute_difference_in_changes_between_members_as_percent_of_their_mean_size": 12.7}, "RPBE against rev-vdW-DF2": {"on_each_member's_sign": {"agree": 0, "disagree": 15}, "on_each_pair's_order": {"agree": 13, "disagree": 39, "too_close_to_tell": 53}, "mean_difference": 0.983, "mean_absolute_difference_as_percent_of_the_mean_size": 141.8, "mean_absolute_difference_in_changes_between_members_as_percent_of_their_mean_size": 135.3}}}]}